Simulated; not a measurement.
{"formula": "BaCrO4", "space_group": "Pnma", "property": "relaxed structure and ground state", "method": {"name": "vdW-DF3-opt2", "program": "VASP 6.6.1", "in_general": "The crystal is relaxed with density functional theory in VASP, a plane-wave PAW code, using vdW-DF3-opt2, a nonlocal van der Waals functional, with spin. DFT starts from a learned potential's guess (PET-MAD or PET-OMat) where that lies near the starting structure, and from the starting structure too where the guess goes far. A few collinear magnetic orders are tried wherever a moment survives, and the relaxation keeps the starting symmetry unless such an order lowers it. All this is at 0 K, for perfectly ordered crystals, without zero-point energy, spin–orbit coupling or a Hubbard U. VASP gives the energies, forces and stresses, and our own optimiser moves the atoms and the cell, with the stress corrected for the finite cutoff."}, "structure": {"cell": {"a": 9.075, "b": 5.499, "c": 7.3}, "sites": [["Ba", "4c", 0.1833, 0.25, 0.1565], ["Cr", "4c", 0.0585, 0.25, 0.6942], ["O", "4c", 0.1854, 0.25, 0.5336], ["O", "4c", 0.3901, 0.25, 0.8876], ["O", "8d", 0.0816, 0.0065, 0.8244]], "relaxed_in": "vdW-DF3-opt2", "starting_structure": "a calculated one from the Materials Project", "before_relaxation": {"space_group": "Pnma", "cell": {"a": 9.153, "b": 5.537, "c": 7.364}, "sites": [["Ba", "4c", 0.1839, 0.25, 0.1549], ["Cr", "4c", 0.0573, 0.25, 0.6943], ["O", "4c", 0.1804, 0.25, 0.5324], ["O", "4c", 0.3895, 0.25, 0.8832], ["O", "8d", 0.0817, 0.0083, 0.8226]]}}, "values": {"volume_Å3_per_atom": 15.18, "density_g_per_cm3": 4.62, "formation_energy_eV_per_atom": -2.622, "band_gap_eV": 2.83, "least_direct_gap_eV": 2.86, "magnetic_order": "none"}, "notes_on_the_results": {"notes": ["Relaxed BaCrO₄: space group Pnma, 24 atoms in the primitive cell, 15.18 Å³ per atom, 4.62 g/cm³", "Neighbours: Ba has 12 O at 2.72 to 3.29 Å. Cr has 4 O (2 at 1.64 and 2 at 1.66 Å) [CrO₄ tetrahedron]. O1 has 1 Cr at 1.64 Å and 3 Ba (1 at 2.75 and 2 at 3.13 Å). O2 has 1 Cr at 1.64 Å and 3 Ba (1 at 2.72 and 2 at 3.29 Å). O3 has 1 Cr at 1.66 Å and 3 Ba (1 at 2.79, 1 at 2.84 and 1 at 2.92 Å). The shortest Ba–Cr distance is 3.56 Å.", "Formation energy: −2.622 eV per atom, from bcc Ba (space group Im-3m), antiferromagnetic bcc Cr (space group Im-3m) and O₂ molecules.", "Magnetism: no moments survive from a start with parallel spins.", "Band gap (vdW-DF3-opt2): 2.83 eV, indirect, from the zone-boundary point k = (0.5, 0, 0.5) to Γ. The least direct gap is 2.86 eV, at Γ. Here k is in the reciprocal axes of the conventional cell."]}, "run_times": {"this_calculation": ["VASP, vdW-DF3-opt2 single point, 2 runs (24 atoms): 2.2 min (18 k-points, spin-polarised, light settings) and 2.4 min (60 k-points) on 32 vCPUs.", "The learned potential PET-OMat, finite-difference Hessian to precondition DFT's relaxation (24 atoms): 11 s on 4 vCPUs (AMD EPYC).", "VASP, vdW-DF3-opt2 relaxation (24 atoms, 18 k-points, 5 steps): 5.4 min on 32 vCPUs (Intel Xeon).", "VASP, vdW-DF3-opt2 single point with band energies (24 atoms, 24 k-points, bands at 78 k-points): 5.9 min on 32 vCPUs (AMD EPYC).", "Together these used 8.5 vCPU-hours."]}}